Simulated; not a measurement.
{"formula": "CoNi2Pd3", "space_group": "Pmmn", "property": "Bader charges", "method": {"name": "r²SCAN, with Bader's analysis of the density", "program": "our DFT code", "known_error": "In our tests on over 100 crystals, our DFT code's and VASP's mean charges of an element differed by 0.01 e in the median, and by about 0.3 e at most, in perchlorates, where our DFT code's match a calculation with all the electrons."}, "notes": ["Sites are numbered by element in the order of the structure's list, and are given only where an element's atoms differ by 0.05 e or more.", "A Bader charge is not an oxidation state: in a salt it's usually smaller, and in an alloy it also counts how the atoms share the space.", "Our own script averages the atoms' charges, and gives any maximum of the density on a bond between two like atoms of a non-metal or metalloid to those atoms.", "Electrons between the atoms, as in an electride, count as an atom's unless the density has a maximum there.", "The remaining notes are on the crystal's structure and ground state.", "r²SCAN puts the magnetic metals Cr, Fe and Co too low in energy beside many of their compounds, so one that has been made can seem unstable, most of all where that element is among its competing phases.", "r²SCAN can give a metal moments that are too large, or that the real one lacks, and can choose the wrong order."], "structure": {"origin_choice": 2, "cell": {"a": 2.662, "b": 13.103, "c": 4.532}, "sites": [["Co", "2a", 0.25, 0.25, 0.219], ["Ni", "4e", 0.25, 0.5839, 0.5958], ["Pd", "2b", 0.25, 0.75, 0.294], ["Pd", "4e", 0.25, 0.0827, 0.9051]], "relaxed_in": "r²SCAN", "starting_structure": "a calculated one from the Alexandria database"}, "values": {"mean_charges_e": {"Co": 0.41, "Ni": 0.2, "Pd": -0.27}, "charges_of_unlike_sites_e": {"Pd1": -0.32, "Pd2": -0.25}, "mean_basin_volumes_Å3": {"Co": 11.3, "Ni": 11.5, "Pd": 14.9}}, "ground_state": {"method": "r²SCAN", "program": "our DFT code", "energy_above_hull_meV_per_atom": 91, "magnetic_order": "ferromagnetic"}, "run_times": {"this_property": ["Our DFT code, r²SCAN single point with Bader charges (12 atoms, 576 k-points, spin-polarised): 55 s on 16 vCPUs (AMD EPYC)."]}}